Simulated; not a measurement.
{"formula": "Pb2ZrTiO6", "space_group": "R3m", "property": "a dopant's or impurity's charge states, levels and formation energy", "of": {"defect": "interstitial As"}, "series": ["Guests between the atoms in Pb2ZrTiO6 (R3m)", "As between the atoms in different crystals"], "results": {"r²SCAN": {"method": {"name": "r²SCAN supercell at one k-point, searched from several starting structures in PBEsol, with more supplied afterwards, corrected for its size, and set against HSE06's band edges, with the energies of the states that are stable or nearly so from a larger supercell of 130 atoms", "program": "VASP 6.6.1 for the supercells and the alignment of the band edges, and our DFT code for the host's permittivities, gap in HSE06 and competing phases, with our own scripts for the search, the relaxations and the size correction", "known_error": "As it's run here, against 10 measured levels of interstitials (all in Si or Ge), this method was 0.08 eV off on average, or 7% of the gap (18% at worst), where guessing mid-gap is 27% off. Any that it didn't find in the gap (2) count as at its edge. That passed our mark. The tests of the method as it's run here weren't blind: the calculation, and our rules for which values count, were refined after results on those cases had been seen, though nothing was fitted to them. Formation energies were checked only for 8 interstitial 3d metals in Si, and were 0.43 eV (16%) from measured ones on average, and mostly too low.", "formation_energies": "They are VASP's, all lowered by 0.08 eV, which is our DFT code's difference from it on single points at a charge of +3, each with its own elements. That is because VASP's PAW files here are lighter."}, "values": {"host_band_gap_in_HSE06_eV": 3.88, "stable_charges": [5, 3, 2, 1, -3], "further_charges_may_be_stable": true, "transition_levels": [{"charges": "+5/+3", "above_valence_band_eV": 1.71, "below_conduction_band_eV": 2.17}, {"charges": "+3/+2", "above_valence_band_eV": 2.33, "below_conduction_band_eV": 1.54}, {"charges": "+2/+1", "above_valence_band_eV": 2.49, "below_conduction_band_eV": 1.39}, {"charges": "+1/-3", "above_valence_band_eV": 2.6, "below_conduction_band_eV": 1.28}], "formation_energy_with_fermi_level_at_valence_band_top_eV": {"+5": -5.96, "+4": -4.0, "+3": -2.54, "+2": -0.2, "+1": 2.29, "0": 5.3, "-1": 7.53, "-2": 10.75, "-3": 12.67}, "formation_energy_with_fermi_level_in_mid_gap_eV": 3.28, "growth_for_these_energies": {"favours_the_defect": "most", "chemical_potentials_from_elements_at_0_K_eV": {"As": -0.07}, "in_equilibrium_with": ["the phases into which the crystal would decompose, in its place", "solid Pb₃As₂ from Alexandria", "solid PbO from the Materials Project", "solid Pb₂As₂O₅ from the Materials Project"]}, "unpaired_electrons": {"+5": 0, "+3": 0, "+2": 1, "+1": 0, "-3": 0}, "capture_of_a_carrier": {"charge_before": 4, "captures": "hole", "zero_phonon_line_eV": 1.97, "relaxation_energy_eV": 0.8, "mean_phonon_energy_meV": 58, "huang_rhys_factor": 13.7, "classical_barrier_to_nonradiative_capture_eV": 0.43, "emission_peak_if_radiative_eV": 1.17, "emission_width_at_300_K_eV": 0.56}}, "bader_charges": {"method": "Bader's partition of r²SCAN's density in our DFT code, on VASP's structures and spins, in units of e. They are usually much smaller than formal charges.", "by_the_cell's_charge": {"+5": {"guest": 2.24, "nearest_neighbours": [{"element": "O", "count": 4, "mean_charge": -1.25, "in_the_perfect_crystal": -1.3}]}, "+3": {"guest": 1.43, "nearest_neighbours": [{"element": "O", "count": 2, "mean_charge": -1.28, "in_the_perfect_crystal": -1.3}]}, "+2": {"guest": 1.13, "nearest_neighbours": [{"element": "O", "count": 2, "mean_charge": -1.29, "in_the_perfect_crystal": -1.3}]}, "+1": {"guest": 0.81, "nearest_neighbours": [{"element": "O", "count": 2, "mean_charge": -1.29, "in_the_perfect_crystal": -1.3}]}, "−3": {"guest": -1.13, "nearest_neighbours": [{"element": "Pb", "count": 1, "mean_charge": 1.25, "in_the_perfect_crystal": 1.39}, {"element": "Zr", "count": 1, "mean_charge": 2.5, "in_the_perfect_crystal": 2.64}, {"element": "Ti", "count": 1, "mean_charge": 2.1, "in_the_perfect_crystal": 2.35}]}}}, "second_code": {"method": "Our DFT code repeated the stable states in r²SCAN as single points on VASP's structures and spins, with its own PAW files and its own energies of the elements. It then searched each for a lower electronic state, with the spin free and the atoms held. The structures, the band edges, any change in a larger supercell and any hydrogen-like estimate are taken from the first calculation, so those aren't checked.", "levels_above_valence_band": {"(+5/+3)": {"VASP_eV": 1.71, "dft_eV": 1.76, "difference_as_percent_of_the_gap": 1.3}, "(+3/+2)": {"VASP_eV": 2.33, "dft_eV": 2.38, "difference_as_percent_of_the_gap": 1.0}, "(+2/+1)": {"VASP_eV": 2.49, "dft_eV": 2.52, "difference_as_percent_of_the_gap": 0.7}, "(+1/−3)": {"VASP_eV": 2.6, "dft_eV": 2.58, "difference_as_percent_of_the_gap": -0.5}}, "formation_energy_from_the_elements_in_mid_gap": {"VASP_eV": 3.3, "dft_eV": 3.22, "difference_as_percent": -2.5}, "search_by_charge": {"+5": "It found no state more than 0.05 eV lower.", "+3": "It found no state more than 0.05 eV lower.", "+2": "It found no state more than 0.05 eV lower.", "+1": "It found no state more than 0.05 eV lower.", "−3": "It found no state more than 0.05 eV lower."}}, "g0w0": {"method": "Our DFT code ran G₀W₀ from r²SCAN, without spin–orbit coupling, on the host's own cell, with a k-mesh of 4×4×4, and on the defect's closed shells, with the supercell's 60 sites and one k-point. A closed shell's quasiparticle gives the level with the atoms held, and our own code corrects that for the cell's size, taking its charge as a point. VASP's energy of the relaxation that follows is added where an electron leaves, and subtracted where one arrives. A level that takes several electrons at once is the mean of its steps. These levels weren't converged in the cell's size or checked against measurements, and a d or f level can depend strongly on the functional from which G₀W₀ starts.", "host's_gap_eV": 4.11, "levels": {"(+5/+3)": {"r²SCAN's_level_as_percent_of_HSE06's_gap": 44, "G₀W₀'s_level_above_its_valence_band_eV": 1.81, "as_percent_of_its_gap": 44, "steps": [{"from_charge": 5, "to_charge": 4, "G₀W₀'s_level_with_the_atoms_held_eV": 2.81, "r²SCAN's_relaxation_energy_eV": 0.68, "change_in_a_larger_supercell_eV": 0.03}, {"from_charge": 3, "to_charge": 4, "G₀W₀'s_level_with_the_atoms_held_eV": 0.31, "r²SCAN's_relaxation_energy_eV": 1.02, "change_in_a_larger_supercell_eV": 0.13}]}, "(+3/+2)": {"r²SCAN's_level_as_percent_of_HSE06's_gap": 60, "G₀W₀'s_level_above_its_valence_band_eV": 2.42, "as_percent_of_its_gap": 59, "steps": [{"from_charge": 3, "to_charge": 2, "G₀W₀'s_level_with_the_atoms_held_eV": 3.1, "r²SCAN's_relaxation_energy_eV": 0.55, "change_in_a_larger_supercell_eV": -0.13}]}, "(+2/+1)": {"r²SCAN's_level_as_percent_of_HSE06's_gap": 64, "G₀W₀'s_level_above_its_valence_band_eV": 2.58, "as_percent_of_its_gap": 63, "steps": [{"from_charge": 1, "to_charge": 2, "G₀W₀'s_level_with_the_atoms_held_eV": 2.13, "r²SCAN's_relaxation_energy_eV": 0.58, "change_in_a_larger_supercell_eV": -0.13}]}}}}, "HSE06": {"method": {"name": "HSE06 supercell at one k-point, with the atoms relaxed from where r²SCAN left them after a search in PBEsol, and from the structures that were supplied afterwards, and corrected for its size, with r²SCAN's changes of energy in a larger supercell of 130 atoms", "program": "Our DFT code, after the semilocal runs in VASP 6.6.1, with our own scripts for the search, the relaxations and the size correction", "known_error": "As it's run here, against 9 measured levels of interstitials (all in Si or Ge), this method was 0.13 eV off on average, or 12% of the gap (28% at worst), where guessing mid-gap is 26% off. Any that it didn't find in the gap (2) count as at its edge. That missed our pass mark, since it lacked over a fifth of the levels. It gave no value for 1 more. The tests of the method as it's run here weren't blind: the calculation, and our rules for which values count, were refined after results on those cases had been seen, though nothing was fitted to them."}, "values": {"host_band_gap_eV": 3.92, "stable_charges": [5, 3, 2, 1, -3], "transition_levels": [{"charges": "+5/+3", "above_valence_band_eV": 1.89, "below_conduction_band_eV": 2.02}, {"charges": "+3/+2", "above_valence_band_eV": 2.42, "below_conduction_band_eV": 1.5}, {"charges": "+2/+1", "above_valence_band_eV": 2.56, "below_conduction_band_eV": 1.36}, {"charges": "+1/-3", "above_valence_band_eV": 2.63, "below_conduction_band_eV": 1.29}]}}, "DD-RSH-CAM": {"method": {"name": "DD-RSH-CAM supercell at one k-point, with the atoms relaxed from where r²SCAN left them after a search in PBEsol, and from the structures that were supplied afterwards, and corrected for its size, with r²SCAN's changes of energy in a larger supercell of 130 atoms", "program": "Our DFT code, after the semilocal runs in VASP 6.6.1, with our own scripts for the search, the relaxations and the size correction", "known_error": "As it's run here, against 9 measured levels of interstitials (all in Si or Ge), this method was 0.23 eV off on average, or 20% of the gap (54% at worst), and mostly too high, where guessing mid-gap is 26% off. Any that it didn't find in the gap (2) count as at its edge. That missed our pass mark, since it lacked over a fifth of the levels. It gave no value for 1 more. The tests of the method as it's run here weren't blind: the calculation, and our rules for which values count, were refined after results on those cases had been seen, though nothing was fitted to them."}, "values": {"host_band_gap_eV": 4.42, "stable_charges": [5, 3, 2, -3], "further_charges_may_be_stable": true, "transition_levels": [{"charges": "+5/+3", "above_valence_band_eV": 2.31, "below_conduction_band_eV": 2.1}, {"charges": "+3/+2", "above_valence_band_eV": 2.8, "below_conduction_band_eV": 1.61}, {"charges": "+2/-3", "above_valence_band_eV": 2.91, "below_conduction_band_eV": 1.51}]}}}, "formation_energy_from_the_elements_in_mid_gap": {"about": "The guest comes from its element at 0 K, and any atom that it replaces returns to its own, so no compound limits their chemical potentials. The Fermi level is in the middle of HSE06's gap, and each method has its own lowest charge there. The elements have r²SCAN's structures and magnetic orders in each method, but for weak moments and moves worth under 0.05 eV, and any change that r²SCAN found in a larger supercell is added in each. Unless it's noted otherwise, the r²SCAN and rev-vdW-DF2 values are VASP's, shifted by our DFT code's difference from it on single points in r²SCAN. The HSE06 value comes from the same code and supercells as its levels, with no dispersion forces. The rev-vdW-DF2 value comes from single points in VASP on r²SCAN's structures and spins, at each charge within 0.5 eV of the lowest in r²SCAN. HSE06's and rev-vdW-DF2's formation energies haven't been checked against measurements.", "r²SCAN": {"program": "VASP, shifted towards our DFT code", "charge": 3, "energy_eV": 3.22}, "HSE06": {"program": "our DFT code", "charge": 3, "energy_eV": 3.19, "by_charge_with_fermi_level_at_valence_band_top_eV": {"+5": -6.48, "+3": -2.69, "+2": -0.27, "+1": 2.29, "−3": 12.82}}, "rev-vdW-DF2": {"program": "VASP, shifted towards our DFT code", "charge": 3, "energy_eV": 3.16}, "agreement": {"on_the_sign": "they agree", "spread_eV": 0.06, "spread_as_percent_of_the_mean_size": 2}}, "explaining_quantities": {"about": "These are for the first supercell, and the charges that came out stable, except those whose energy is only an estimate. Each functional relaxes from the last one's structure, and stops once it's predicted to gain under 8 meV more (16 in r²SCAN, after its first step), so distances may be a few hundredths of an Å off its own minimum, or still the last one's. One k-point can split bonds that should be equal, by as much as 6% for a soft centre in a narrow gap, and so a splitting of that size doesn't show a real distortion. A guest's move off its site may be false too. Orbitals are Kohn–Sham ones at the supercell's one k-point, which misses the band edges, and count from that functional's own valence-band top with no correction for the cell's charge, so they aren't transition levels. The nearest atoms needn't all be bonded.", "host_band_edges_on_r²SCAN's_structure_with_the_mean_potentials_aligned": {"r²SCAN": {"valence_band_top_eV": 0.0, "conduction_band_bottom_eV": 2.99}, "HSE06": {"valence_band_top_eV": -0.43, "conduction_band_bottom_eV": 3.45}}, "host_static_permittivity_in_r²SCAN_principal_values": [30.0, 177.4, 177.4], "r²SCAN": {"moments_and_shares": "within VASP's atomic spheres", "by_charge": {"+5": {"nearest_atoms_Å": {"O": [1.79, 1.8, 1.8, 1.8]}, "largest_move_of_a_host_atom_Å": 1.18, "the_cell's_moment_μB": 0, "highest_filled_orbital": {"eV": -0.23, "percent_on_the_guest": 0}, "lowest_empty_orbital": {"eV": 1.98, "percent_on_the_guest": 18}}, "+3": {"nearest_atoms_Å": {"O": [1.79, 1.81, 2.39, 2.42]}, "largest_move_of_a_host_atom_Å": 1.02, "the_cell's_moment_μB": 0, "highest_filled_orbital": {"eV": 0.31, "percent_on_the_guest": 16}, "lowest_empty_orbital": {"eV": 2.32, "percent_on_the_guest": 26}}, "+2": {"nearest_atoms_Å": {"O": [1.83, 1.84, 2.42, 2.43]}, "largest_move_of_a_host_atom_Å": 1.01, "the_cell's_moment_μB": 1, "moment_on_the_guest_μB": 0.24, "highest_filled_orbital": {"eV": 1.91, "percent_on_the_guest": 26}, "lowest_empty_orbital": {"eV": 2.52, "percent_on_the_guest": 26}}, "+1": {"nearest_atoms_Å": {"O": [1.87, 1.87, 2.46, 2.47]}, "largest_move_of_a_host_atom_Å": 0.96, "the_cell's_moment_μB": 0, "highest_filled_orbital": {"eV": 2.03, "percent_on_the_guest": 26}, "lowest_empty_orbital": {"eV": 2.96, "percent_on_the_guest": 0}}, "-3": {"nearest_atoms_Å": {"Ti": [2.33], "Zr": [2.56], "Pb": [2.83, 2.9, 2.91]}, "largest_move_of_a_host_atom_Å": 3.03, "the_cell's_moment_μB": 0, "highest_filled_orbital": {"percent_on_the_guest": 31}, "lowest_empty_orbital": {"eV": 3.01, "percent_on_the_guest": 1}}}}, "HSE06": {"moments_and_shares": "Hirshfeld's and Voronoi's, in our DFT code", "by_charge": {"+5": {"nearest_atoms_Å": {"O": [1.78, 1.78, 1.79, 1.79]}, "largest_move_of_a_host_atom_Å": 1.26, "the_cell's_moment_μB": 0, "highest_filled_orbital": {"eV": -0.23, "percent_on_the_guest": 0}, "lowest_empty_orbital": {"eV": 2.93, "percent_on_the_guest": 16}}, "+3": {"nearest_atoms_Å": {"O": [1.77, 1.78, 2.43, 2.44]}, "largest_move_of_a_host_atom_Å": 1.06, "the_cell's_moment_μB": 0, "highest_filled_orbital": {"eV": 0.37, "percent_on_the_guest": 16}, "lowest_empty_orbital": {"eV": 3.1, "percent_on_the_guest": 30}}, "+2": {"nearest_atoms_Å": {"O": [1.81, 1.82, 2.44, 2.45]}, "largest_move_of_a_host_atom_Å": 1.05, "the_cell's_moment_μB": 1, "moment_on_the_guest_μB": 0.34, "highest_filled_orbital": {"eV": 2.12, "percent_on_the_guest": 30}, "lowest_empty_orbital": {"eV": 3.25, "percent_on_the_guest": 31}}, "+1": {"nearest_atoms_Å": {"O": [1.85, 1.85, 2.46, 2.48]}, "largest_move_of_a_host_atom_Å": 0.98, "the_cell's_moment_μB": 0, "highest_filled_orbital": {"eV": 2.24, "percent_on_the_guest": 30}, "lowest_empty_orbital": {"eV": 3.88, "percent_on_the_guest": 0}}, "-3": {"nearest_atoms_Å": {"Ti": [2.33], "Zr": [2.61], "Pb": [2.83, 2.87]}, "largest_move_of_a_host_atom_Å": 3.03, "the_cell's_moment_μB": 0, "highest_filled_orbital": {"eV": 1.19, "percent_on_the_guest": 39}, "lowest_empty_orbital": {"eV": 3.93, "percent_on_the_guest": 1}}}}, "DD-RSH-CAM": {"moments_and_shares": "Hirshfeld's and Voronoi's, in our DFT code", "by_charge": {"+5": {"nearest_atoms_Å": {"O": [1.77, 1.77, 1.78, 1.78]}, "largest_move_of_a_host_atom_Å": 1.29, "the_cell's_moment_μB": 0, "highest_filled_orbital": {"eV": -0.21, "percent_on_the_guest": 0}, "lowest_empty_orbital": {"eV": 3.56, "percent_on_the_guest": 15}}, "+3": {"nearest_atoms_Å": {"O": [1.75, 1.76, 2.44, 2.46]}, "largest_move_of_a_host_atom_Å": 1.09, "the_cell's_moment_μB": 0, "highest_filled_orbital": {"eV": 0.45, "percent_on_the_guest": 17}, "lowest_empty_orbital": {"eV": 3.7, "percent_on_the_guest": 30}}, "+2": {"nearest_atoms_Å": {"O": [1.79, 1.79, 2.44, 2.47]}, "largest_move_of_a_host_atom_Å": 1.08, "the_cell's_moment_μB": 1, "moment_on_the_guest_μB": 0.34, "highest_filled_orbital": {"eV": 2.31, "percent_on_the_guest": 31}, "lowest_empty_orbital": {"eV": 3.84, "percent_on_the_guest": 30}}, "-3": {"nearest_atoms_Å": {"Ti": [2.35], "Zr": [2.62], "Pb": [2.83, 2.86, 2.91]}, "largest_move_of_a_host_atom_Å": 3.04, "the_cell's_moment_μB": 0, "highest_filled_orbital": {"eV": 1.29, "percent_on_the_guest": 40}, "lowest_empty_orbital": {"eV": 4.6, "percent_on_the_guest": 1}}}}}, "structure": {"host": {"relaxed_in": "r²SCAN", "relaxed_by": "our DFT code", "cell": {"a": 5.734, "c": 14.243}, "sites": [["Pb", "3a", 0, 0, 0], ["Pb", "3a", 0, 0, 0.4975], ["Zr", "3a", 0, 0, 0.7297], ["Ti", "3a", 0, 0, 0.2297], ["O", "9b", 0.1667, 0.8333, 0.2936], ["O", "9b", 0.1768, 0.8232, 0.7988]], "starting_structure": "a calculated one from the Materials Project"}, "defect_in_r²SCAN": {"supercell_vectors_Å": [[5.734, -6.621, -4.748], [-2.867, 8.276, -4.748], [5.734, 6.621, 4.748]], "the_16_nearest_atoms_from_the_guest_by_charge_Å": {"+5": [["O", 1.49, 0.56, -0.83], ["O", -1.02, -0.81, 1.24], ["O", 0.22, -1.58, -0.84], ["O", 0.2, 1.33, 1.2], ["Pb", -1.79, 1.05, -1.51], ["Pb", 1.97, -0.95, 1.91], ["Ti", 1.69, -1.0, -2.29], ["Zr", -1.36, -2.73, 0.27], ["Zr", 1.72, 2.54, 0.28], ["Ti", -1.28, 0.71, 2.71], ["O", 0.24, -0.23, -3.28], ["O", -2.65, -1.78, -1.06], ["O", -2.55, 1.59, 1.52], ["O", 0.29, 3.21, -1.08], ["O", 0.35, -0.03, 3.65], ["O", 3.02, -1.92, -1.1]], "+3": [["O", -0.06, 1.42, 1.08], ["O", 1.29, 0.63, -1.1], ["O", -1.62, -0.97, 1.46], ["O", 0.02, -2.0, -1.35], ["Pb", -2.04, 0.9, -1.58], ["Pb", 1.79, -1.22, 1.7], ["Zr", 1.5, 2.57, 0.08], ["Zr", -1.59, -2.59, 0.11], ["Ti", 1.41, -1.1, -2.48], ["Ti", -1.63, 0.62, 2.53], ["O", 2.85, 1.46, 1.23], ["O", 0.01, 3.24, -1.25], ["O", -2.84, 1.57, 1.29], ["O", -0.04, -0.22, -3.49], ["O", 0.01, -0.01, 3.53], ["O", 2.8, -1.81, -1.28]], "+2": [["O", -0.08, 1.47, 1.09], ["O", 1.28, 0.68, -1.14], ["O", -1.65, -0.96, 1.49], ["O", 0.02, -1.99, -1.39], ["Pb", 1.8, -1.2, 1.68], ["Pb", -2.04, 0.93, -1.58], ["Zr", 1.48, 2.57, 0.07], ["Zr", -1.57, -2.53, 0.09], ["Ti", 1.41, -1.06, -2.49], ["Ti", -1.63, 0.66, 2.51], ["O", 2.85, 1.47, 1.22], ["O", -0.04, 3.23, -1.26], ["O", -2.84, 1.59, 1.25], ["O", 0.02, 0.03, 3.51], ["O", -0.06, -0.2, -3.51], ["O", 2.79, -1.75, -1.25]], "+1": [["O", -0.07, 1.51, 1.09], ["O", 1.24, 0.72, -1.19], ["O", -1.66, -0.94, 1.56], ["O", 0.05, -1.99, -1.46], ["Pb", -2.0, 0.95, -1.57], ["Pb", 1.84, -1.18, 1.61], ["Zr", -1.5, -2.42, 0.06], ["Zr", 1.5, 2.57, 0.04], ["Ti", -1.62, 0.72, 2.49], ["Ti", 1.45, -1.01, -2.5], ["O", 2.86, 1.49, 1.2], ["O", 2.79, -1.65, -1.19], ["O", -2.82, 1.61, 1.22], ["O", 0.16, -3.27, 1.17], ["O", -0.06, 3.26, -1.25], ["O", 0.06, 0.07, 3.5]], "-3": [["Ti", -0.87, 1.08, -1.87], ["Zr", 1.97, -0.94, 1.34], ["Pb", -0.89, -2.68, 0.12], ["Pb", 1.74, 2.31, 0.14], ["Pb", -1.01, 0.87, 2.58], ["O", -2.91, 0.18, -0.42], ["Pb", 1.81, -1.03, -2.14], ["O", 0.46, -1.85, 2.34], ["O", -1.52, 2.66, -0.25], ["O", 0.42, 2.53, -1.84], ["O", -1.5, -0.73, -2.71], ["O", 1.81, -2.64, -0.03], ["O", 1.88, 0.75, 2.51], ["O", 3.22, 0.0, -0.12], ["O", 0.44, 0.68, -3.23], ["O", -2.33, -1.61, 2.23]]}}}, "notes": {"on all the methods": ["Charges from +5 to −3 were calculated, in a supercell of 60 atoms whose images lie 10.0 Å apart. There, at one mean-value k-point, away from Γ, VASP relaxed 204 defect structures with PBEsol, and then, with r²SCAN, the best at each charge that the defect held. A relaxation stops, often at its first step in the second functional, once it is predicted to gain under 4 meV more in the first or 8 meV in the second (16 after its first step), and that gain is counted. One that runs out of steps may have up to 50 meV left. The size correction (after Kumagai and Oba) uses a static permittivity of 30 to 177 by axis. Of the structures in PBEsol, 108 began from random places, at charges of +5, +4, +3, +2, +1, 0, −1, −2 and −3, and 32 of these came to no usable end. Where PBEsol left other forms near the best there, the lowest few were relaxed in r²SCAN too. Last, twelve in PBEsol began from the best structure of a nearby charge. That stage, with its finds carried to nearby charges, lowered the first supercell's own state by 0.14 eV at +5, 0.14 eV at +4, 0.15 eV at +3, 0.10 eV at +2, 0.12 eV at +1, 0.06 eV at 0, 0.15 eV at −2 and 0.27 eV at −3. Since the first supercell's size can decide between close structures, eight more of them, at charges of +5, +3, +2, +1 and −1, were relaxed in r²SCAN in a larger one too. No clearly lower state came of that. After all that, one more structure was supplied, since other runs of ours suggested a lower state or a further stable charge. At −3 there was one that we had reached by relaxations, at this charge or others, from a starting structure with the guest in a host atom's place and that atom beside it. That one was relaxed in r²SCAN in the first supercell and, if it was sound there, in the larger one, which decides. That lowered r²SCAN's own state by 0.26 eV at −3. Each form that we had reached so was also tried in PBEsol at any nearby charge where it seemed promising, and only the best were supplied.", "But for what was supplied, only its likeliest places and some random ones were calculated, so a lower one may have been missed.", "A guest that takes a host atom's site, and leaves that atom between the others, can count as this defect too, but the search often misses such forms. The values aren't compared with those of the two as separate defects, which may cost less.", "At a charge of −3 it has in effect taken one O's site in the first supercell, so the atom without a site is the host's.", "Only the nearest neighbours are listed, so longer bonds may be left out.", "Every value leaves out spin–orbit coupling, which in r²SCAN narrows the host's gap by 0.03 eV (1%).", "The host was relaxed with its symmetry kept. On a coarser k-mesh that both codes took, VASP's gap with the supercell's PAW files differs from our DFT code's in HSE06 by −0.056 eV (−1.4%), and in DD-RSH-CAM by +0.013 eV (+0.3%). The conduction-band bottom is set by our DFT code's gap, so depths below it from VASP's cells would change by as much against VASP's own.", "DD-RSH-CAM's share of exact exchange comes from the electronic permittivity in r²SCAN, and wasn't made self-consistent. Fitted to the screening in the random-phase approximation on r²SCAN's bands, its inverse range is 1.40 Å⁻¹.", "The search can still miss a lower structure. In 91 settled defects of a random sample, twelve further random starting structures at each charge that they held lowered the least energy at some Fermi level by over 0.1 eV in 11, in r²SCAN's first supercell. The median of those falls was 0.4 eV (17% of the gap), and the largest 1.9 eV. Counting unstable charges too, 27 of 424 states fell by over 0.1 eV. This record's values include no such further random structures.", "At a charge of +5, +4, +3, +2, +1, 0, −2 and −3, the stage with random starts replaced the search's earlier state, for a gain of under 0.5 eV. That earlier state may not have gone on to any larger supercell or hybrid, where it could be the lower. ", "To scale any error here, 0.1 eV is 2.6% of this crystal's gap in HSE06. The tests and other runs of ours that the methods' notes cite mostly used earlier builds of the programs."], "on r²SCAN": ["Aligned by the mean electrostatic potential, HSE06's valence-band top lies 0.43 eV below r²SCAN's, and its conduction-band bottom 0.46 eV above r²SCAN's, whose gap is 2.99 eV with the supercell's settings. Unless it is said below, a deep level stays put while those edges move, so its depth changes by that edge's shift.", "With r²SCAN, VASP also relaxed the states that are stable or nearly so in a larger supercell, of 130 atoms whose images lie 12.8 Å apart, and corrected them likewise. That changed their energies by +0.12 eV at +5, +0.15 eV at +4, +0.27 eV at +3, +0.15 eV at +2, +0.02 eV at +1, +0.10 eV at 0, −0.21 eV at −1, +0.01 eV at −2 and −0.10 eV at −3. The results include those changes, while the structures and the relaxation that follows a capture are the first cell's. Any other charge takes the change of the nearest one that was repeated. Counting from the valence-band top, the first cell alone gave (+5/+3) at 1.63 eV; (+3/+2) at 2.46 eV; (+2/+1) at 2.62 eV; (+1/−3) at 2.63 eV. A still larger cell might move (+3/+2), (+2/+1) and the formation energy by up to as much again, either way.", "The level (+5/+3) takes more than one electron at once (negative U), and there the charge +4 lies 0.25 eV higher. The level (+1/−3) takes more than one electron at once (negative U), and there the charge 0 lies 0.42 eV higher, −1 lies 0.05 eV higher and −2 lies 0.67 eV higher.", "At a charge of −3, it has 1 Ti at 2.33 Å, 1 Zr at 2.56 Å and 1 Pb at 2.83 Å, and one O atom has moved 3.0 Å away from it. At a charge of +1, it has 2 O at 1.87 Å, and one Pb atom has moved 1.0 Å away from it. At a charge of +2, with one unpaired electron and 44% of the atoms' spin on one As and one Pb, it has 2 O at 1.84 Å, and one Pb atom has moved 1.0 Å away from it. At a charge of +3, it has 2 O at 1.80 Å, and one Pb atom has moved 1.0 Å away from it. At a charge of +5, it has 4 O at 1.80 Å, and one Pb atom has moved 1.2 Å away from it.", "At a charge of −1 it or the atoms near it can rearrange, but the best such structure that was found misses being stable by 0.05 eV where it comes nearest: it has 1 O at 1.88 Å, and 3 O atoms have moved 0.6 to 0.8 Å away from it.", "These energies put the crystal 31 meV per atom above its competing phases of other formulas, so it is taken as level with them, which narrows the chemical potentials' range or fixes them. From its element at 0 K, whatever else that would form, it costs 0.06 eV less.", "At a charge of +4 the defect can capture a hole from the valence-band top, which frees 1.97 eV. The atoms then move, by 2.4 amu^½ Å in mass-weighted distance, and give 0.80 eV to phonons, so the emission peaks at 1.17 eV. Of that relaxation, 0.32 eV is the correction for the cell's size, mostly for the ions' polarisation beyond it. The motion and its forces are only those within the cell. By the forces that set off that motion, the phonons' mean energy is 58 meV, and so the Huang–Rhys factor is 14. That makes the band 0.51 eV wide at half its height in the cold, and 0.56 eV at 300 K. The two states' parabolas cross 0.43 eV up, which is the classical barrier to capture without light. Any error in HSE06's gap passes into these energies. This capture is at the level (+5/+4), 1.97 eV above the valence-band top and 1.91 eV below the conduction-band bottom. That isn't among the levels above, since the state at a charge of +4 misses being stable by 0.25 eV where it comes nearest. In that state, with one unpaired electron and 53% of the atoms' spin on one As, one Pb and two O, it has 4 O at 1.85 Å, and one Pb atom has moved 1.2 Å away from it. Stiff modes rule the phonons' mean energy, so the Huang–Rhys factor is a lower bound. In our tests of an earlier version of this method in GaN, emission peaks were 0.15 to 0.9 eV too low, or 4 to 26% of its gap.", "At a charge of +5, +3, +1 and −1 at least one starting structure didn't settle, or moved atoms too far out for this cell, and is left out. At a charge of +5 the correction for the cell's size is 1.4 eV. It takes the charge as a point, and hasn't been tested here at so high a charge, so what rests on that state is less sure than usual.", "O₂ is taken as no richer than at 1000 K and 1 bar, and all else is at 0 K. With the Fermi level less than 1.19 eV above the valence-band top its energy is below zero, so it would form until it had pushed the Fermi level back.", "The charge +2 is stable by only 0.08 eV, which is within this method's error, so it may not be stable at all. In such a compound of Pb and Ti, HSE06's gap may be too wide as well as too narrow, and the levels' depths err with it. The edges' error also passes into the formation energies of charged states, and of those with a shallow or localised carrier.", "The chemical potentials rest on energies at 0 K in r²SCAN, by our DFT code, of the elements, the host and any competing phases, each relaxed within its symmetry and searched for lower magnetic states in small cells. Those phases were picked from lists of known and predicted crystals by earlier calculations and learned potentials' estimates, so one may have been missed. Unmeasured cells that seem to be only the host with a little of the guest weren't counted.", "The potentials depend on a compound of which our lists have no measured structure. If it isn't really so stable, the defect would usually cost less."], "on HSE06": ["Our DFT code then relaxed the perfect cell and eleven of the defect's structures in HSE06, on the same lattice. The perfect cell's atoms moved by up to 0.04 Å, which gained 0.07 eV, and the defect's structures were given the same moves beforehand. The valence-band top and the gap of 3.92 eV are HSE06's by our DFT code for the crystal's own cell, whose atoms were relaxed likewise, but on a k-mesh and with its symmetry kept. That widened the gap by 0.04 eV.", "At each structure's end our DFT code searched for a lower electronic state, with the net spin free. The atoms were held in that search, so it can miss a state that is lower only once they have moved. For the states that count it found none more than 0.03 eV lower.", "Last, this hybrid relaxed the defect straight from each supplied structure. At −3 that gave the state that counts, whose gain on relaxing is from there.", "With r²SCAN, VASP also relaxed the states that are stable or nearly so in a larger supercell, of 130 atoms whose images lie 12.8 Å apart, and corrected them likewise. That changed their energies by +0.12 eV at +5, +0.15 eV at +4, +0.27 eV at +3, +0.15 eV at +2, +0.02 eV at +1, +0.10 eV at 0, −0.21 eV at −1, +0.01 eV at −2 and −0.10 eV at −3. HSE06 wasn't run in that cell, and its energies at those charges are given the same changes. A still larger cell might move a level by up to as much again, either way. Any other charge takes the change of the nearest one that was repeated.", "As the Fermi level rises through the gap, the defect's charge goes from +5 to +3, then +2, then +1, then −3. (+5/+3) lies 1.89 eV above the valence-band top and 2.02 eV below the conduction-band bottom. It takes more than one electron at once (negative U), and there the charge +4 lies 0.23 eV higher. (+3/+2) lies 2.42 eV above the valence-band top and 1.50 eV below the conduction-band bottom. (+2/+1) lies 2.56 eV above the valence-band top and 1.36 eV below the conduction-band bottom. (+1/−3) lies 2.63 eV above the valence-band top and 1.29 eV below the conduction-band bottom. It takes more than one electron at once (negative U), and there the charge 0 lies 0.56 eV higher, −1 lies 0.16 eV higher and −2 lies 0.69 eV higher.", "Counting from the valence-band top, the study from r²SCAN's energies, in HSE06's gap of 3.88 eV on r²SCAN's structure, has (+5/+3) at 1.71 eV; (+3/+2) at 2.33 eV; (+2/+1) at 2.49 eV; (+1/−3) at 2.59 eV.", "At a charge of −3, it has 1 Ti at 2.33 Å, 1 Zr at 2.61 Å and 1 Pb at 2.83 Å, and one O atom has moved 3.0 Å away from it. At a charge of +1, it has 2 O at 1.85 Å, and one Pb atom has moved 1.0 Å away from it. At a charge of +2, with one unpaired electron and 34% of the atoms' spin on one As, it has 2 O at 1.81 Å, and one Pb atom has moved 1.0 Å away from it. At a charge of +3, it has 2 O at 1.77 Å, and one Pb atom has moved 1.1 Å away from it. At a charge of +5, it has 4 O at 1.79 Å, and one Pb atom has moved 1.3 Å away from it.", "At a charge of −1 it can rearrange, but the best such structure that was found misses being stable by 0.16 eV where it comes nearest: it has 1 O at 1.86 Å, and one O atom has moved 0.8 Å away from it.", "The defect's own relaxation in HSE06 gained 0.13 eV at +5, 0.10 eV at +4, 0.10 eV at +3, 0.07 eV at +2, 0.08 eV at +1, 0.06 eV at 0, 0.09 eV at −1, 0.09 eV at −2 and 0.11 eV at −3.", "The following capture's numbers are only for information, and aren't settled, since one of its two states isn't counted as stable. At a charge of +4 the defect can capture a hole from the valence-band top, which frees 2.13 eV. The atoms then move, by 2.6 amu^½ Å in mass-weighted distance, and give 0.87 eV to phonons, so the emission peaks at 1.25 eV. Of that relaxation, 0.31 eV is the correction for the cell's size, mostly for the ions' polarisation beyond it. The motion and its forces are only those within the cell. By the forces that set off that motion, the phonons' mean energy is 56 meV, and so the Huang–Rhys factor is 16. That makes the band 0.52 eV wide at half its height in the cold, and 0.58 eV at 300 K. The two states' parabolas cross 0.45 eV up, which is the classical barrier to capture without light. Any error in HSE06's gap passes into these energies. This capture is at the level (+5/+4), 2.13 eV above the valence-band top and 1.79 eV below the conduction-band bottom. That isn't among the levels above, since the state at a charge of +4 misses being stable by 0.23 eV where it comes nearest. In that state, with one unpaired electron and 38% of the atoms' spin on one As and one Pb, it has 4 O at 1.83 Å, and one Pb atom has moved 1.3 Å away from it.", "At a charge of +5, +3, +1 and −1 at least one starting structure didn't settle, or moved atoms too far out for this cell, and is left out. At a charge of +5 the correction for the cell's size is −0.1 eV. It takes the charge as a point, and hasn't been tested here at so high a charge, so what rests on that state is less sure than usual.", "The charge +2 is stable by only 0.07 eV, which is within this method's error, so it may not be stable at all. In such a compound of Pb and Ti, HSE06's gap may be too wide as well as too narrow, and the levels' depths err with it."], "on DD-RSH-CAM": ["Our DFT code then relaxed the perfect cell and eleven of the defect's structures in DD-RSH-CAM, on the same lattice. The perfect cell's atoms moved by up to 0.06 Å, which gained 0.17 eV, and the defect's structures were given the same moves beforehand. The valence-band top and the gap of 4.42 eV are DD-RSH-CAM's by our DFT code for the crystal's own cell, whose atoms were relaxed likewise, but on a k-mesh and with its symmetry kept. That widened the gap by 0.05 eV. DD-RSH-CAM's share of exact exchange falls from 100% at short range to 16% at long range, which is the inverse of the crystal's electronic permittivity, and is half way between at 0.3 Å. Where a band edge is made of d levels whose shell isn't full, DD-RSH-CAM's gap can be far too wide: by 1 to 3 eV in the monoxides from MnO to NiO (Liu et al., 2020, J. Phys.: Condens. Matter 32, 015502). In our tests it is 0.7 eV too wide in TiO₂, whose shell is empty, and in LiCoO₂, whose cobalt has no moment, it is 6.5 eV where HSE06 gives 4.2.", "At each structure's end our DFT code searched for a lower electronic state, with the net spin free. The atoms were held in that search, so it can miss a state that is lower only once they have moved. For the states that count it found none more than 0.03 eV lower.", "Last, this hybrid relaxed the defect straight from each supplied structure. At −3 that gave the state that counts, whose gain on relaxing is from there.", "With r²SCAN, VASP also relaxed the states that are stable or nearly so in a larger supercell, of 130 atoms whose images lie 12.8 Å apart, and corrected them likewise. That changed their energies by +0.12 eV at +5, +0.15 eV at +4, +0.27 eV at +3, +0.15 eV at +2, +0.02 eV at +1, +0.10 eV at 0, −0.21 eV at −1, +0.01 eV at −2 and −0.10 eV at −3. DD-RSH-CAM wasn't run in that cell, and its energies at those charges are given the same changes. A still larger cell might move a level by up to as much again, either way. Any other charge takes the change of the nearest one that was repeated.", "As the Fermi level rises through the gap, the defect's charge goes from +5 to +3, then +2, then −3. (+5/+3) lies 2.31 eV above the valence-band top and 2.10 eV below the conduction-band bottom. It takes more than one electron at once (negative U), and there the charge +4 lies 0.24 eV higher. (+3/+2) lies 2.80 eV above the valence-band top and 1.61 eV below the conduction-band bottom. (+2/−3) lies 2.91 eV above the valence-band top and 1.51 eV below the conduction-band bottom. It takes more than one electron at once (negative U), and there the charge +1 lies 0.04 eV higher, 0 lies 0.57 eV higher, −1 lies 0.31 eV higher and −2 lies 0.74 eV higher.", "Counting from the valence-band top, the study from r²SCAN's energies, in HSE06's gap of 3.9 eV, has (+5/+3) at 1.71 eV; (+3/+2) at 2.33 eV; (+2/+1) at 2.49 eV; (+1/−3) at 2.59 eV. That puts (+5/+3) 2.17 eV, (+3/+2) 1.54 eV, (+2/+1) 1.39 eV and (+1/−3) 1.28 eV below HSE06's conduction-band bottom.", "At a charge of −3, it has 1 Ti at 2.35 Å, 1 Zr at 2.62 Å and 2 Pb at 2.84 Å, and one O atom has moved 3.0 Å away from it. At a charge of +2, with one unpaired electron and 34% of the atoms' spin on one As, it has 2 O at 1.79 Å, and one Pb atom has moved 1.1 Å away from it. At a charge of +3, it has 2 O at 1.75 Å, and one Pb atom has moved 1.1 Å away from it. At a charge of +5, it has 4 O at 1.77 Å, and one Pb atom has moved 1.3 Å away from it.", "At a charge of −1 it can rearrange, but the best such structure that was found misses being stable by 0.31 eV where it comes nearest: it has 1 O at 1.84 Å, and one O atom has moved 0.8 Å away from it.", "The defect's own relaxation in DD-RSH-CAM gained 0.28 eV at +5, 0.23 eV at +4, 0.21 eV at +3, 0.17 eV at +2, 0.19 eV at +1, 0.28 eV at 0, 0.23 eV at −1, 0.21 eV at −2 and 0.28 eV at −3.", "The following capture's numbers are only for information, and aren't settled, since one of its two states isn't counted as stable. At a charge of +4 the defect can capture an electron from the conduction-band bottom, which frees 2.34 eV. Of that relaxation, 0.23 eV is the correction for the cell's size, mostly for the ions' polarisation beyond it. The motion and its forces are only those within the cell. By the forces that set off that motion, the phonons' mean energy is 50 meV, and so the Huang–Rhys factor is 21. That makes the band 0.53 eV wide at half its height in the cold, and 0.62 eV at 300 K. The two states' parabolas cross 0.42 eV up, which is the classical barrier to capture without light. Any error in DD-RSH-CAM's gap passes into these energies. This capture is at the level (+4/+3), 2.07 eV above the valence-band top and 2.34 eV below the conduction-band bottom. That isn't among the levels above, since the state at a charge of +4 misses being stable by 0.24 eV where it comes nearest. In that state, with one unpaired electron and 46% of the atoms' spin on one Pb, one As and one O, it has 4 O at 1.81 Å, and one Pb atom has moved 1.3 Å away from it.", "At a charge of +5, +3, +1 and −1 at least one starting structure didn't settle, or moved atoms too far out for this cell, and is left out. At a charge of +5 the correction for the cell's size is −0.1 eV. It takes the charge as a point, and hasn't been tested here at so high a charge, so what rests on that state is less sure than usual."]}, "run_times": ["HSE06 single point, with a search for lower states, in our DFT code, 2 runs (60 to 61 atoms): 96 to 232 s each on 8 vCPUs (AMD EPYC).", "HSE06 relaxation, with a search for lower states, in our DFT code, 12 runs (60 to 61 atoms): 218 to 2,125 s each on 8 vCPUs (AMD EPYC, AMD EPYC 9755, Intel Xeon).", "HSE06 band edges of the host in our DFT code (10 atoms): 26 s on 16 vCPUs (AMD EPYC).", "HSE06 relaxation of the host's own cell in our DFT code (10 atoms): 149 s on 8 vCPUs (Intel Xeon).", "HSE06 band edges of the host in our DFT code (10 atoms): 80 s on 8 vCPUs (Intel Xeon).", "DD-RSH-CAM single point, with a search for lower states, in our DFT code, 2 runs (60 to 61 atoms): 162 to 562 s each on 8 vCPUs (AMD EPYC).", "DD-RSH-CAM relaxation, with a search for lower states, in our DFT code, 13 runs (60 to 61 atoms): 348 to 4,309 s each on 8 vCPUs (AMD EPYC, AMD EPYC 9755, Intel Xeon).", "DD-RSH-CAM band edges of the host in our DFT code (10 atoms): 46 s on 16 vCPUs (AMD EPYC).", "DD-RSH-CAM relaxation of the host's own cell in our DFT code (10 atoms): 126 s on 8 vCPUs (AMD EPYC).", "DD-RSH-CAM band edges of the host in our DFT code (10 atoms): 94 s on 8 vCPUs (AMD EPYC).", "HSE06 single point of a reference in our DFT code (2 atoms): 57 s on 8 vCPUs (AMD EPYC).", "r²SCAN single point, with a search for lower states, in our DFT code, 6 runs (60 to 61 atoms): 42 to 129 s each on 8 vCPUs (AMD EPYC, AMD EPYC 9755, Intel Xeon).", "r²SCAN single point of a reference in our DFT code (2 atoms): 6 s on 8 vCPUs (AMD EPYC).", "G₀W₀ of the host in our DFT code (10 atoms): 34 s on 16 vCPUs (Intel Xeon).", "G₀W₀ of a doped supercell in our DFT code, 3 runs (61 atoms): 162 to 371 s each on 16 vCPUs (Intel Xeon)."]}